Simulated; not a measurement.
{"fragment": "CH2CH", "formula": "C2H3", "face": "CoSi(100)", "about": "Part of a network of reactions for the thermal atomic layer deposition of CoSi on itself. The slab was cut from the crystal at rev-vdW-DF2's lattice (a = 4.419 Å), and is 7.5 Å thick, with its lowest 50% of atoms held and Co and Si outermost. In rev-vdW-DF2 it had the lowest surface energy, by only 1 to 3%, of 29 endings of 6 low-index faces that aren't polar, each in its smallest cell, at chemical potentials midway between those of the film's equilibria with its two neighbouring solids. In rev-vdW-DF2's tests of this slab with Cl, CO and an adatom, a finer k-mesh than the energies' moved an energy of adsorption by up to 0.008 eV (0.5%), a wider cell (where the site was the same) by 0.005 eV (0.3%), and more held layers by 0.01 eV (0.7%), where the percentages are of those energies' mean size. The clean slab has no moment in rev-vdW-DF2, but r²SCAN+rVV10 has a magnetic state that is 20 meV an atom lower, which isn't used.", "method": "Plane-wave PAW DFT. rev-vdW-DF2 made the structures and vibrations, from starts that learned potentials proposed, and r²SCAN+rVV10, optB88-vdW and RPBE are single points on those structures. optB88-vdW is close kin to rev-vdW-DF2, so their agreement shows little, and RPBE has no dispersion, so it binds large fragments too weakly. A star marks what is adsorbed. Each fragment is alone in its cell on a clean face, where a film that grows is crowded and rough. Energies are electronic, with no zero-point energy unless they say so. The slab is Co48Si48, with its lowest 48 atoms held, in a cell of 1.17 nm² by 22.5 Å, with a dipole correction. Its k-mesh is 2×2 shifted for structures and 3×3 for energies, which are extrapolated from a Gaussian smearing of 0.2 eV. Each energy had a search for lower electronic states. rev-vdW-DF2's also tested for a magnet, and the other methods have spin only where it found one. Free molecules and solids were relaxed in rev-vdW-DF2 too, in cells and meshes of their own, and each method has one cutoff for them and the slab. Atoms count as bonded within 1.22 times the sum of their covalent radii plus 0.1 Å, and hollows of different stacking aren't told apart. Wavenumbers are with the slab held still, so by the reduced mass the stretch of a bond to one of its atoms is too low, by up to about half where that atom is much the lighter.", "search": "The learned potential PET-MAD relaxed 40 starts, which were made by docking it at random sites. It then tried 16 changes to the lowest. Another learned potential relaxed 96 more starts. DFT relaxed 2 of the proposed structures.", "known_errors": ["Against 9 binding energies of H, O and small molecules on Ru, Rh and Ir, derived from measurements, the mean absolute error was 0.33 eV (29% of the mean size) in rev-vdW-DF2, 0.49 (43%) in r²SCAN+rVV10, 0.33 (29%) in optB88-vdW and 0.29 (25%) in RPBE. In rev-vdW-DF2, all of them were too strong. RPBE's error is mostly that of NH₃ and two alkanes, which it binds too weakly or not at all. In rev-vdW-DF2, 7 differences between them of over 0.2 eV (0.61 on average) were 25% off, and 100% had the right sign. So rev-vdW-DF2 missed our pass mark (0.2 eV and 25%, with differences under 50% off and 85% right in sign). Trends between faces are barely tested. No measured case had a halogen, a precursor or a large ligand, or was on Mo or a compound.", "A random 75 early fragments were searched again, about three times as hard and from another seed. In rev-vdW-DF2 that found a state over 0.1 eV lower (3% of a mean formation energy) in 6 of them, by at most 0.8 eV. The larger ones among them had had about 50 to 65 starts on PET-MAD, where later ones have 112."], "formation_energy_eV": {"reaction": "2 CH4(g) → CH2CH* + 2.5 H2(g)", "rev-vdW-DF2": 1.4, "r²SCAN+rVV10": 1.52, "optB88-vdW": 1.4, "RPBE": 2.12, "range": "0.72 eV, 45% of their mean size (0.12 eV without RPBE)", "signs": "agree"}, "in_rev-vdW-DF2": {"bonded": "C to 1 Co and 1 Si; C to 1 Co", "bonds_to_the_slab_Å": {"C1–Si(s)": [1.88], "C1–Co(s)": [2.05], "C3–Co(s)": [2.08]}, "own_bonds_Å": {"C1–H2": 1.1, "C1–C3": 1.41, "C3–H4": 1.09, "C3–H5": 1.09}, "bader_charge_e": -0.84, "bader_charges_e": {"C1": -0.81, "H2": 0.04, "C3": -0.13, "H4": 0.03, "H5": 0.03}, "work_function_eV": {"clean": 4.79, "with_it": 4.66}, "d_band_centre_of_the_bonded_atoms_when_clean_eV": -1.05, "largest_move_of_a_slab_atom_Å": 0.17, "wavenumbers_cm-1": "148 244 319 430 546 703 884 911 943 1177 1257 1438 3005 3017 3085", "poses_and_their_eV_above_it_on_the_structures_mesh": [["C to 1 Co and 1 Si; C to 1 Co", 0.0], ["C to 1 Co and 1 Si; C to 1 Co", 0.08]], "structure_Å": "C1 0.00 0.00 1.54; H2 -0.45 -0.90 1.97; C3 1.27 0.42 1.98; H4 1.57 1.47 1.93; H5 1.79 -0.17 2.75; Si(s) -0.90 0.85 0.13; Co(s) 1.37 -0.32 0.04"}, "run_times": ["a search for a fragment's poses with the learned potential PET-MAD (101 atoms): 298 s on 16 vCPUs (AMD EPYC).", "relaxations with a learned potential, and not DFT (101 atoms): 13 s on one shared H100.", "rev-vdW-DF2 relaxation of a slab, 3 runs (96 to 101 atoms): 26 to 104 s each on 16 vCPUs (AMD EPYC).", "rev-vdW-DF2 single point on a slab, with a search for lower electronic states, 3 runs (96 to 101 atoms): 20 to 679 s each on 16 vCPUs (AMD EPYC).", "r²SCAN+rVV10 single point on a slab, with a search for lower electronic states, 2 runs (96 to 101 atoms): 140 to 278 s each on 16 vCPUs (AMD EPYC).", "optB88-vdW single point on a slab, with a search for lower electronic states, 2 runs (96 to 101 atoms): 38 to 62 s each on 16 vCPUs (AMD EPYC).", "RPBE single point on a slab, with a search for lower electronic states, 2 runs (96 to 101 atoms): 33 to 63 s each on 16 vCPUs (AMD EPYC).", "rev-vdW-DF2 force constants of an adsorbate by finite differences in the DFT code (101 atoms): 722 s on 16 vCPUs (AMD EPYC)."]}